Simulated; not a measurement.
{"formula": "Ga(SO4)F", "space_group": "C2/c", "property": "effective masses", "method": {"name": "r²SCAN without spin–orbit coupling or phonons, as the bare bands' conductivity masses, averaged over each edge's carriers at 300 K", "program": "The DFT code and BoltzTraP2 26.3.1", "known_error": "In our tests against HSE06 with spin–orbit coupling, r²SCAN's mean masses were 8% off for the electrons of 12 semiconductors and 13% off for the holes of nine, which were mostly too light."}, "notes": ["A carrier's mass is the harmonic mean over directions.", "The distance to the next band is the least at one k-point, among the states within 0.1 eV of the edge.", "The remaining notes are on the crystal's structure and ground state.", "The gap in r²SCAN is typically 20 to 30% too narrow, by our tests."], "values": {"electron_mass_mₑ": 0.5, "electron_masses_by_direction_mₑ": {"at 5° from [10−1]": 0.38, "at 5° from [101]": 0.55, "along b": 0.66}, "electron_density_of_states_mass_mₑ": 0.51, "effective_density_of_conduction_states_at_300_K_per_cm3": 9.2e+18, "conduction_bottom_at": "Γ", "distance_to_the_next_conduction_band_eV": 3.23, "hole_mass_mₑ": 2.5, "hole_masses_by_direction_mₑ": {"at 10° from [10−1]": 1.4, "along b": 3.6, "at 9° from [101]": 5.5}, "hole_density_of_states_mass_mₑ": 2.8, "effective_density_of_valence_states_at_300_K_per_cm3": 1.2e+20, "valence_top_at": "Γ", "distance_to_the_next_valence_band_eV": 0.19}, "structure": {"cell": {"a": 7.17, "b": 7.021, "c": 7.179, "beta": 119.77}, "sites": [["Ga", "4c", 0.25, 0.25, 0], ["S", "4e", 0, 0.1336, 0.25], ["O", "8f", 0.0986, 0.261, 0.1606], ["O", "8f", 0.1662, 0.0156, 0.4229], ["F", "4e", 0, 0.6639, 0.25]], "relaxed_in": "r²SCAN", "starting_structure": "a calculated one, made by putting other elements into a structure from the Materials Project or the Crystallography Open Database and relaxing it with the learned potential PET-OMat"}, "ground_state": {"method": "r²SCAN", "program": "dft", "energy_above_hull_meV_per_atom": 0, "magnetic_order": "none"}, "run_times": {"this_property": ["r²SCAN single point with band energies, 5 runs (14 atoms, 72 k-points): from 6 s to 11 s (both of those: bands at 320 k-points) on 16 vCPUs (AMD EPYC), summing to 44 s.", "BoltzTraP2, band interpolation and Boltzmann transport (14 atoms, 5 bands, 530 irreducible k-points): 10 s on 4 vCPUs (AMD EPYC).", "Together these used 12 vCPU-minutes."]}}